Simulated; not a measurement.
{"formula": "Sr6Mn2RuO12", "space_group": "C2/m", "property": "magnetic moments under pressure", "method": {"name": "r²SCAN+U (U = 1.7 eV on Mn), from cells of slightly less and more volume with the shape and atoms relaxed, at 0 K", "program": "dft", "known_error": "In our tests of r²SCAN on three strongly magnetic metals, the net moment's fall with pressure was within 12% of the measured one in two of them, but three times too small in YFe₂, and in 29 crystals whose d ln m/d ln V was 1 or more, another meta-GGA found no magnetic order in half, and typically differed by a factor of two in the rest."}, "notes": ["The remaining notes are on the crystal's structure and ground state.", "r²SCAN+U can choose the wrong magnetic order, or give one to a crystal that really has none."], "caution": "The crystal's structure or ground state is in some doubt; see the notes after the results.", "values": {"log_moment_slope_with_log_volume": 0.42, "hydrostatic_bulk_modulus_GPa": 130}, "structure": {"cell": {"a": 16.482, "b": 5.49, "c": 6.799, "beta": 113.8}, "sites": [["Sr", "4i", 0.1221, 0, 0.7159], ["Sr", "4i", 0.2176, 0, 0.2885], ["Sr", "4i", 0.4517, 0, 0.7091], ["Mn", "4i", 0.3318, 0, 0.9996], ["Ru", "2a", 0, 0, 0], ["O", "4e", 0.25, 0.25, 0], ["O", "4i", 0.0533, 0, 0.3193], ["O", "4i", 0.2814, 0, 0.6867], ["O", "4i", 0.3857, 0, 0.3135], ["O", "8j", 0.0824, 0.2486, 0]], "relaxed_in": "r²SCAN+U (U = 1.7 eV on Mn)", "starting_structure": "a guess, made by putting other elements into another crystal's structure, and relaxing or resizing it with learned potentials"}, "ground_state": {"method": "r²SCAN+U", "program": "dft", "energy_above_hull_meV_per_atom": 0, "magnetic_order": "ferrimagnetic"}, "notes_on_the_results": {"notes": ["With 2% less and more volume (steps of 0.02 in ln V), and the shape and atoms relaxed, in the same magnetic order, the pressure changes by +2.74 and −2.48 GPa, which is a bulk modulus of 130 GPa. Each 1% of volume changes a by 0.35%, b by 0.34% and c by 0.32%, and the angles too.", "The integral of the spin density's size, which is 0.50 μB per atom, changes by −0.84% when squeezed and by +0.84% when stretched, so d ln m/d ln V is 0.42. The net moment doesn't change.", "The remaining notes are on the crystal's structure and ground state.", "The crystal comes out as a metal with its U, which suits insulators: a U favours moments, and an order of charges or orbitals that would open a gap can be missed.", "The ground state leaves out spin–orbit coupling, which is strong on Ru, and can change or remove the moments, and with them the order and any gap."]}, "run_times": {"this_property": ["r²SCAN+U relaxation in a fixed cell, 7 runs (21 atoms, 320 k-points, spin-polarised): from 55 s (2 steps) to 1.7 min (5 steps) on 16 vCPUs (AMD EPYC), summing to 9.2 min."]}}